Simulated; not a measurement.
{"material": "amorphous Zr₀.₉Ti₀.₁O₂ on monolayer MoSe₂", "family": "amorphous insulators on monolayer channels", "design": {"channel": "MoSe2", "host": "Zr", "guest": "Ti", "share": 0.1, "nitrogen": 0}, "what": "one cell of amorphous Zr₀.₉Ti₀.₁O₂", "formula": "Ti3Zr30O66", "method": "Quenched from the melt with the learned potential PET-MAD, which also gave the vibrations, and relaxed with its cell in r²SCAN (our DFT code). The gap with vibrations is from one snapshot, so its difference from the gap at rest is noisy. A gap is at Γ. It passes over one filled level for every 20 anions, and up to as many empty ones that are spread over fewer than ten atoms. The optical permittivity is from r²SCAN in VASP.", "check_against_measurements": {"summary": "This method failed its check, against 20 barriers for holes by photoemission on MoS₂ and WS₂ of one or more layers. A change of insulator was 1.31 eV off (root mean square), where 0.5 was allowed and predicting no change gives 1.28. The values were 1.0 eV off, and the worst, one each of TiO₂ and ZnO, 2.5 eV. Three changes of channel on silica were 0.95 eV off, against 0.57. Six conduction edges by internal photoemission were from 0.4 eV too low to 1.4 eV too high. These figures are from before hydrogen was tethered to the anions in the melt. The channel's gap, which the barrier for electrons subtracts, is unchecked, as are the density, the permittivity and the bonds.", "properties": {}}, "caveats": ["By our own rule, a cell is partly crystallised if its cations' strongest Bragg peak is over half a perfect crystal's. Glassy ones have 0.15 to 0.4 of it, and some lie between.", "The hybrid's gaps of these glasses can miss those of real films by about 2 eV either way. Silica's is 9.9 eV against a measured 8.9 (Afanas'ev and Stesmans, 2000)."], "quench_ps": 14.7, "partly_crystallised": false, "density_g_cm3": 5.034, "optical_permittivity_zz": 4.513, "gap_ev": {"r2scan": 4.136, "hse06": 5.354, "dielectric_dependent_pbe0": 5.844, "dielectric_dependent_pbe0_with_vibrations": 5.613}, "cations": {"Ti": {"anions_around": 5.667, "median_bond_angstrom": 1.915}, "Zr": {"anions_around": 6.433, "median_bond_angstrom": 2.128}}, "largest_force_left_ev_angstrom": 0.041, "structure_from_learned_potential": {"lattice_angstrom": [[10.927, 0.0, 0.0], [0.0, 10.927, 0.0], [0.0, 0.0, 10.927]], "sites_fractional": [["Ti", 0.0409, 0.7022, 0.83], ["Zr", 0.6034, 0.7616, 0.4628], ["Ti", 0.0085, 0.3867, 0.8947], ["Zr", 0.3813, 0.3267, 0.4608], ["Zr", 0.531, 0.3579, 0.1306], ["O", 0.4439, 0.1435, 0.4965], ["O", 0.716, 0.298, 0.1196], ["Zr", 0.7301, 0.9844, 0.6005], ["O", 0.6705, 0.2065, 0.4154], ["O", 0.0621, 0.0685, 0.7352], ["O", 0.0452, 0.2884, 0.1979], ["O", 0.447, 0.2577, 0.2909], ["O", 0.3017, 0.278, 0.6429], ["Zr", 0.5398, 0.0899, 0.3415], ["O", 0.2487, 0.7557, 0.1896], ["O", 0.7191, 0.1907, 0.8808], ["O", 0.0655, 0.5319, 0.424], ["O", 0.6073, 0.7377, 0.0858], ["Zr", 0.67, 0.62, 0.2209], ["O", 0.2603, 0.0331, 0.6371], ["O", 0.2308, 0.1688, 0.1406], ["O", 0.3564, 0.0729, 0.86], ["Zr", 0.8184, 0.8641, 0.9192], ["O", 0.6383, 0.5119, 0.0766], ["Zr", 0.3331, 0.6957, 0.6518], ["O", 0.2517, 0.519, 0.6459], ["Zr", 0.1422, 0.1695, 0.5739], ["Zr", 0.5599, 0.6079, 0.9378], ["O", 0.7415, 0.7988, 0.5924], ["O", 0.8183, 0.159, 0.6187], ["O", 0.2226, 0.4135, 0.893], ["O", 0.3059, 0.469, 0.359], ["O", 0.0513, 0.3163, 0.6384], ["O", 0.0302, 0.9688, 0.2071], ["O", 0.1492, 0.7689, 0.7231], ["Zr", 0.8434, 0.9371, 0.2565], ["Zr", 0.0461, 0.1237, 0.0996], ["O", 0.7012, 0.5348, 0.8352], ["O", 0.8452, 0.5418, 0.2455], ["O", 0.8551, 0.3432, 0.3901], ["Zr", 0.6738, 0.3522, 0.8023], ["O", 0.7728, 0.773, 0.3222], ["O", 0.8871, 0.0469, 0.9797], ["O", 0.8234, 0.9686, 0.7607], ["Zr", 0.4202, 0.1239, 0.6798], ["Zr", 0.2517, 0.5391, 0.0304], ["Zr", 0.9022, 0.1417, 0.8093], ["O", 0.1806, 0.9756, 0.011], ["Zr", 0.5217, 0.9027, 0.8487], ["O", 0.0225, 0.8598, 0.9044], ["O", 0.5136, 0.2789, 0.7346], ["Zr", 0.221, 0.3359, 0.2403], ["O", 0.8822, 0.8203, 0.0951], ["O", 0.8224, 0.0042, 0.431], ["O", 0.0338, 0.5314, 0.7908], ["O", 0.1572, 0.5088, 0.1814], ["O", 0.2118, 0.2535, 0.4141], ["Zr", 0.434, 0.7963, 0.16], ["Zr", 0.7591, 0.6249, 0.6789], ["O", 0.5083, 0.4249, 0.5386], ["O", 0.6311, 0.7588, 0.832], ["O", 0.4031, 0.636, 0.0488], ["O", 0.876, 0.3342, 0.8087], ["O", 0.5176, 0.7076, 0.3052], ["O", 0.9215, 0.6106, 0.5857], ["Zr", 0.9078, 0.6378, 0.3918], ["Zr", 0.0723, 0.4888, 0.609], ["Zr", 0.7168, 0.1199, 0.0578], ["O", 0.3491, 0.3919, 0.1107], ["O", 0.4195, 0.9801, 0.2246], ["O", 0.5124, 0.4089, 0.9204], ["O", 0.9416, 0.434, 0.0307], ["O", 0.8708, 0.1429, 0.1896], ["O", 0.5199, 0.1712, 0.0695], ["O", 0.6616, 0.9619, 0.9626], ["O", 0.4193, 0.8936, 0.004], ["O", 0.5853, 0.9443, 0.4605], ["O", 0.7312, 0.4333, 0.6356], ["Zr", 0.202, 0.6326, 0.3364], ["Zr", 0.0795, 0.8227, 0.1009], ["Ti", 0.8578, 0.1785, 0.454], ["Zr", 0.8741, 0.3593, 0.1958], ["O", 0.6768, 0.0113, 0.2165], ["O", 0.4133, 0.5882, 0.8021], ["O", 0.5714, 0.013, 0.7041], ["O", 0.2701, 0.7167, 0.4799], ["O", 0.032, 0.733, 0.294], ["O", 0.5089, 0.6965, 0.5977], ["Zr", 0.3621, 0.0682, 0.0604], ["Zr", 0.1938, 0.9523, 0.8053], ["O", 0.1214, 0.6687, 0.9803], ["Zr", 0.3674, 0.4105, 0.7758], ["O", 0.0131, 0.1324, 0.4524], ["Zr", 0.6707, 0.403, 0.4589], ["O", 0.8691, 0.7127, 0.8112], ["O", 0.5988, 0.4535, 0.2891], ["O", 0.7149, 0.5945, 0.4551], ["O", 0.3605, 0.8469, 0.7641], ["O", 0.0401, 0.2195, 0.9324]]}, "structure_after_r2scan": {"lattice_angstrom": [[10.879, 0.076, 0.056], [0.076, 11.057, -0.007], [0.056, -0.007, 10.795]], "sites_fractional": [["Ti", 0.0429, 0.7021, 0.8299], ["Zr", 0.6032, 0.7641, 0.4649], ["Ti", 0.0096, 0.3852, 0.8916], ["Zr", 0.3776, 0.3289, 0.4607], ["Zr", 0.5295, 0.3568, 0.1318], ["O", 0.4421, 0.1447, 0.4953], ["O", 0.7157, 0.2999, 0.1102], ["Zr", 0.7335, 0.9843, 0.6001], ["O", 0.6686, 0.2074, 0.4142], ["O", 0.0628, 0.0684, 0.7354], ["O", 0.0449, 0.2921, 0.198], ["O", 0.4433, 0.2596, 0.2898], ["O", 0.3014, 0.2751, 0.6447], ["Zr", 0.5383, 0.0906, 0.3414], ["O", 0.2471, 0.7643, 0.1932], ["O", 0.7197, 0.189, 0.8772], ["O", 0.0663, 0.533, 0.4219], ["O", 0.6073, 0.7362, 0.0884], ["Zr", 0.6666, 0.6162, 0.2251], ["O", 0.2627, 0.0336, 0.6371], ["O", 0.23, 0.1698, 0.1409], ["O", 0.3608, 0.0683, 0.8609], ["Zr", 0.8201, 0.8657, 0.9189], ["O", 0.6328, 0.5113, 0.0802], ["Zr", 0.3343, 0.6931, 0.6525], ["O", 0.2556, 0.5156, 0.6405], ["Zr", 0.1428, 0.1696, 0.5746], ["Zr", 0.5581, 0.6086, 0.9402], ["O", 0.7435, 0.7994, 0.5917], ["O", 0.8171, 0.16, 0.6169], ["O", 0.2256, 0.4067, 0.887], ["O", 0.3061, 0.4696, 0.3563], ["O", 0.0536, 0.3171, 0.6429], ["O", 0.0263, 0.9697, 0.2071], ["O", 0.1509, 0.7671, 0.7204], ["Zr", 0.8419, 0.9314, 0.256], ["Zr", 0.0459, 0.1251, 0.1013], ["O", 0.7024, 0.5354, 0.8393], ["O", 0.844, 0.5407, 0.2447], ["O", 0.8522, 0.3427, 0.3907], ["Zr", 0.6744, 0.3532, 0.8038], ["O", 0.7697, 0.7721, 0.3244], ["O", 0.8876, 0.0472, 0.9804], ["O", 0.8284, 0.9689, 0.7587], ["Zr", 0.4225, 0.124, 0.6811], ["Zr", 0.2561, 0.5378, 0.0198], ["Zr", 0.9017, 0.1428, 0.8083], ["O", 0.1798, 0.9779, 0.0106], ["Zr", 0.5217, 0.9014, 0.8483], ["O", 0.025, 0.8594, 0.903], ["O", 0.5166, 0.2736, 0.7366], ["Zr", 0.2207, 0.339, 0.237], ["O", 0.8824, 0.8204, 0.0944], ["O", 0.8243, 0.0042, 0.4298], ["O", 0.0374, 0.5324, 0.7914], ["O", 0.161, 0.5122, 0.1751], ["O", 0.2081, 0.261, 0.4156], ["Zr", 0.4337, 0.7974, 0.1634], ["Zr", 0.7557, 0.6278, 0.6834], ["O", 0.5027, 0.4216, 0.5479], ["O", 0.6308, 0.7564, 0.8326], ["O", 0.4022, 0.6349, 0.0589], ["O", 0.8752, 0.3348, 0.8082], ["O", 0.5145, 0.7079, 0.3103], ["O", 0.9188, 0.6067, 0.5863], ["Zr", 0.9055, 0.6367, 0.3918], ["Zr", 0.0741, 0.487, 0.6079], ["Zr", 0.717, 0.1209, 0.057], ["O", 0.349, 0.3901, 0.1042], ["O", 0.4204, 0.9816, 0.226], ["O", 0.514, 0.4113, 0.9165], ["O", 0.9431, 0.4365, 0.0287], ["O", 0.8703, 0.1506, 0.1917], ["O", 0.5201, 0.1703, 0.0725], ["O", 0.6617, 0.9629, 0.9602], ["O", 0.4186, 0.8922, 0.0054], ["O", 0.5859, 0.945, 0.4594], ["O", 0.7294, 0.436, 0.6373], ["Zr", 0.2019, 0.6328, 0.333], ["Zr", 0.0825, 0.8254, 0.1011], ["Ti", 0.8574, 0.1782, 0.4492], ["Zr", 0.872, 0.3594, 0.1933], ["O", 0.6796, 0.0118, 0.2149], ["O", 0.4011, 0.5892, 0.8133], ["O", 0.5721, 0.0098, 0.7027], ["O", 0.2749, 0.7129, 0.4782], ["O", 0.0302, 0.7333, 0.2939], ["O", 0.5146, 0.693, 0.6047], ["Zr", 0.3626, 0.0678, 0.0611], ["Zr", 0.1946, 0.9502, 0.8034], ["O", 0.1259, 0.671, 0.9799], ["Zr", 0.3713, 0.4092, 0.7692], ["O", 0.0142, 0.1332, 0.4526], ["Zr", 0.6683, 0.4019, 0.4629], ["O", 0.8703, 0.7134, 0.8124], ["O", 0.5958, 0.4503, 0.2935], ["O", 0.7116, 0.5933, 0.4525], ["O", 0.3612, 0.8456, 0.7624], ["O", 0.0383, 0.2198, 0.9331]]}, "run_times": ["r²SCAN and HSE06 on the channel in our DFT code, 2 runs (3 to 12 atoms): 10 to 58 s each on 16 vCPUs (AMD EPYC).", "melt, quench and vibrations of the glass with PET-MAD, 6 runs (99 atoms): 1,673 to 2,534 s each on 4 vCPUs (AMD EPYC, Intel Xeon).", "r²SCAN relaxation of the glass in our DFT code, 6 runs (99 atoms): 88 to 442 s each on 16 vCPUs (AMD EPYC, Intel Xeon).", "levels of the glass in our DFT code, once with HSE06 and twice with dielectric-dependent PBE0, 6 runs (99 atoms): 208 to 513 s each on 16 vCPUs (AMD EPYC, Intel Xeon).", "melt and quench of the film with PET-MAD, 16 runs (132 atoms): 1,542 to 2,679 s each on 4 vCPUs (AMD EPYC).", "relaxation of the sheet on the film with PET-MAD and D3, 16 runs (168 atoms): 608 to 863 s each on 4 vCPUs (AMD EPYC).", "r²SCAN+rVV10 relaxation of the stack in our DFT code, 16 runs (168 atoms): 90 to 227 s each on 16 vCPUs (AMD EPYC, Intel Xeon)."]}